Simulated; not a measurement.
{"formula": "ZrTiBi", "space_group": "I4/mmm", "property": "surface energy and work function", "of": {"face": "(1 0 1)", "terminations": ["Ti, with Zr at 0.70 Å beneath it as cut", "Zr, with Bi at 0.76 Å beneath it as cut"]}, "method": {"name": "r²SCAN on a slab", "program": "dft"}, "notes": ["The slab's two sides differ, so its energy and stress are their means, and any pair of numbers is in the order of the terminations.", "The slab is bare and stoichiometric. A learned potential (PET-OMat) chose its cut and starting positions, from which r²SCAN relaxed it, with its middle held.", "The values leave out spin–orbit coupling."], "caution": "Some of these results are doubtful; see the notes after them.", "values": {"mean_surface_energy_J_per_m2": null, "work_function_eV": null}, "structure": {"cell": {"a": 4.101, "c": 15.692}, "sites": [["Zr", "4e", 0, 0, 0.1757], ["Ti", "4c", 0, 0.5, 0], ["Bi", "4e", 0, 0, 0.367]], "relaxed_in": "r²SCAN", "starting_structure": "a calculated one from the Open Quantum Materials Database", "slab": {"atoms": 36, "thickness_A": 11.9, "surface_cell": {"a": 8.2, "b": 8.36, "gamma": 104.1}}}, "ground_state": {"method": "r²SCAN", "program": "dft", "energy_above_hull_meV_per_atom": 9, "magnetic_order": "antiferromagnetic"}, "notes_on_the_results": {"notes": ["The slab, or the cell that it's set against, may not have kept the crystal's state of spins and orbitals. So its figures are unreliable, and none is given as a value.", "The cut breaks 12.0 Zr–Bi (2.96 to 2.99 Å), 12.0 Zr–Ti (3.44 Å), 6.0 Ti–Bi (2.93 Å), 6.0 Ti–Ti (2.89 to 2.91 Å) and 6.0 Zr–Zr (3.71 to 3.73 Å) bonds per nm², for the two new faces together.", "The remaining notes are on the crystal's structure and ground state.", "Only some starts reach its moments, and DFT often gives such a metal moments that the real one lacks, so this one's may not be real.", "In its magnetic order, a distortion strains the crystal by up to 0.4%, which is averaged out in the structure that is given."], "on_the_method": {"known_error": "None applies, since it gives no value."}}, "run_times": {"this_property": ["The learned potential PET-OMat, first guess at the structure, which DFT may not use (12 atoms): 8 s on 4 vCPUs (AMD EPYC).", "The learned potential PET-OMat, screening and relaxations of candidate slabs, 3 runs (at most 96 atoms): from 40 s (1 face) to 3.9 min (12 faces) on 16 vCPUs, summing to 7.0 min.", "r²SCAN relaxation in a fixed cell, 7 runs (spin-polarised, cell with vacuum): from 1.8 min (24 atoms, 49 k-points, 6 steps) to 36 min (36 atoms, 25 k-points, 10 steps) on 16 vCPUs (Intel Xeon), summing to 88 min.", "r²SCAN single point, 9 runs (spin-polarised): from 43 s (12 atoms, 1,200 k-points) to 16 min (36 atoms, 49 k-points, cell with vacuum) on 16 vCPUs, summing to 52 min.", "Together these used 39 vCPU-hours.", "These runs were for 6 cuts of its faces together."]}}